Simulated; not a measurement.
{"formula": "SrCaGe2", "space_group": "Pmc2_1", "property": "surface energy and work function", "of": {"face": "(0 1 0)", "termination": "SrGe, with CaGe at 1.42 Å beneath it as cut"}, "method": {"name": "r²SCAN on a slab", "program": "dft", "known_error": "In our r²SCAN tests, work functions were 0.2 eV too low on average and up to 0.7 (37 faces of 16 crystals), and five elements' mean surface energies within 21% of measurement; compounds' are untested."}, "notes": ["The surface stress is rough: in our test on one face of a metal, it went from 0.8 to 1.9 N/m with the mesh and the thickness.", "The cut breaks 16.9 Sr–Ge (3.24 to 3.32 Å), 11.3 Sr–Ca (3.83 Å) and 5.6 Ca–Ge (3.30 Å) bonds per nm², for the two new faces together.", "The slab is bare and stoichiometric. A learned potential (PET-OMat) chose its cut and starting positions, from which r²SCAN relaxed it. A reconstruction may have been missed, and no other thickness was tried."], "structure": {"cell": {"a": 4.082, "b": 6.016, "c": 8.697}, "sites": [["Sr", "2a", 0, 0.133, 0], ["Ca", "2b", 0.5, 0.367, 0.3626], ["Ge", "2a", 0, 0.3797, 0.6406], ["Ge", "2b", 0.5, 0.1405, 0.7182]], "relaxed_in": "r²SCAN", "starting_structure": "a calculated one from the Alexandria database", "slab": {"atoms": 24, "thickness_A": 18.0, "surface_cell": {"a": 4.08, "b": 8.7, "gamma": 90.0}}}, "values": {"surface_energy_J_per_m2": 0.85, "work_function_eV": 2.82, "tensile_surface_stress_averaged_over_directions_N_per_m": 0.4, "outer_atoms_move_out_from_slab_middle_A": {"Ge": -0.1, "Sr": 0.13}}, "ground_state": {"method": "r²SCAN", "program": "dft", "energy_above_hull_meV_per_atom": 29, "magnetic_order": "none"}, "notes_on_the_results": {"notes": ["Another cut of this face gives 0.87 J/m²."]}, "run_times": {"this_property": ["The learned potential PET-OMat, first guess at the structure, which DFT may not use (8 atoms): 9 s on 4 vCPUs (AMD EPYC).", "The learned potential PET-OMat, screening and relaxations of candidate slabs, 3 runs (at most 112 atoms): from 28 s (1 face) to 1.8 min (13 faces) on 16 vCPUs, summing to 3.3 min.", "r²SCAN relaxation in a fixed cell, 5 runs (cell with vacuum): from 51 s (16 atoms, 54 k-points, 5 steps) to 2.6 min (32 atoms, 27 k-points, 5 steps) on 16 vCPUs (Intel Xeon), summing to 7.9 min.", "r²SCAN single point, 9 runs: from 13 s (8 atoms, 1,008 k-points) to 2.2 min (32 atoms, 70 k-points, cell with vacuum) on 16 vCPUs, summing to 7.5 min.", "Together these used 5.0 vCPU-hours.", "These runs were for 5 cuts of its faces together."]}}